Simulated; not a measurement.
{"formula": "SrSi2O5", "space_group": "Cmce", "property": "infrared spectrum", "method": {"name": "r²SCAN, from the harmonic vibrations at Γ and the Born charges", "program": "dft", "known_error": "In our tests of r²SCAN on 200 measured infrared and Raman lines of 41 crystals, half of the frequencies were within 1.6% and nine in ten within 7%, soft ones worst, but no intensity was compared with a measurement."}, "notes": ["By symmetry, the optical modes are 14Ag + 10B1g + 9B2g + 15B3g, seen in Raman spectra alone; 14B1u + 13B2u + 9B3u, seen in infrared spectra alone; and 9Au, seen in neither.", "The lines are at their harmonic, transverse frequencies. Stability away from Γ wasn't calculated. Only some are described one by one, mostly the strongest. Intensities are areas, averaged over directions and for a mole of the formula as it's written. A relative one has the largest as 100, and is null where symmetry forbids the line. Brackets give the direction of the field that is absorbed. Only the main shares of the kinetic energy are given. A line with no motion named may still stretch bonds.", "The remaining notes are on the crystal's structure and ground state.", "The gap in r²SCAN is typically 20 to 30% too narrow, by our tests."], "caution": "The crystal's structure or ground state is in some doubt; see the notes after the results.", "structure": {"cell": {"a": 5.242, "b": 9.291, "c": 13.469}, "sites": [["Sr", "8f", 0, 0.1592, 0.0836], ["Si", "8f", 0, 0.0079, 0.6381], ["Si", "8f", 0, 0.1763, 0.8172], ["O", "8e", 0.25, 0.2516, 0.25], ["O", "8f", 0, 0.0143, 0.757], ["O", "8f", 0, 0.1627, 0.3977], ["O", "16g", 0.2455, 0.0923, 0.9065]], "relaxed_in": "r²SCAN", "starting_structure": "a measured one from the Crystallography Open Database"}, "values": {"infrared_active_lines": 36, "strongest_line_cm-1": 633, "its_intensity_km_per_mol": 902, "total_intensity_km_per_mol": 6440, "highest_polar_longitudinal_frequency_cm-1": 1123, "lines": [{"frequency_cm-1": 60, "symmetry": "Ag", "relative_intensity": null, "raman_active": true, "kinetic_energy": "O 38%, Sr 34%, Si 28%"}, {"frequency_cm-1": 339, "symmetry": "B3u (∥ a)", "relative_intensity": 64, "raman_active": false, "kinetic_energy": "O 67%, Si 32%"}, {"frequency_cm-1": 511, "symmetry": "B3u (∥ a)", "relative_intensity": 39, "raman_active": false, "kinetic_energy": "O 78%, Si 22%"}, {"frequency_cm-1": 548, "symmetry": "B1u (∥ c)", "relative_intensity": 79, "raman_active": false, "kinetic_energy": "O 58%, Si 42%"}, {"frequency_cm-1": 633, "symmetry": "B2u (∥ b)", "relative_intensity": 100, "raman_active": false, "kinetic_energy": "Si 56%, O 44%", "motion": "stretches Si–O"}, {"frequency_cm-1": 746, "symmetry": "B3u (∥ a)", "relative_intensity": 46, "raman_active": false, "kinetic_energy": "O 86%", "motion": "stretches Si–O"}, {"frequency_cm-1": 803, "symmetry": "B3u (∥ a)", "relative_intensity": 73, "raman_active": false, "kinetic_energy": "Si 51%, O 49%", "motion": "stretches Si–O"}, {"frequency_cm-1": 833, "symmetry": "B2u (∥ b)", "relative_intensity": 63, "raman_active": false, "kinetic_energy": "Si 51%, O 49%", "motion": "stretches Si–O"}, {"frequency_cm-1": 1040, "symmetry": "B1u (∥ c)", "relative_intensity": 78, "raman_active": false, "kinetic_energy": "O 72%, Si 28%", "motion": "stretches Si–O"}, {"frequency_cm-1": 1123, "symmetry": "B3g", "relative_intensity": null, "raman_active": true, "kinetic_energy": "O 65%, Si 35%", "motion": "stretches Si–O"}], "all_absorbing_lines_cm-1": [100, 114, 135, 175, 183, 216, 217, 293, 302, 339, 348, 366, 367, 391, 411, 435, 451, 480, 503, 511, 517, 548, 583, 633, 659, 682, 732, 746, 803, 816, 833, 842, 871, 874, 1002, 1040], "their_relative_intensities": [9, 13, 0, 7, 17, 9, 0, 0, 7, 64, 3, 11, 1, 2, 33, 2, 0, 21, 5, 39, 0, 79, 3, 100, 8, 0, 14, 46, 73, 1, 63, 1, 2, 1, 3, 78]}, "ground_state": {"method": "r²SCAN", "program": "dft", "energy_above_hull_meV_per_atom": 117, "magnetic_order": "none"}, "notes_on_the_results": {"notes": ["The Born charges, as means over directions and each element's atoms, are 2.64 for Sr, 3.52 for Si and −1.94 for O.", "The remaining notes are on the crystal's structure and ground state.", "Learned potentials relaxed some other structures of this formula and put them higher, and DFT didn't calculate them, so one may still be lower."]}, "run_times": {"this_property": ["r²SCAN DFPT Γ-point phonons, permittivity and Born charges with their ground state (32 atoms, 30 k-points): 11 min on 16 vCPUs (AMD EPYC)."]}}